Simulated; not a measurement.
{"formula": "Cu3AsS4", "space_group": "I-42m", "property": "point defect", "of": {"defect": "Ce on Cu's site", "site": ["Cu", "2a", 0, 0, 0]}, "method": {"name": "r²SCAN supercell at one k-point, searched from several starting structures in PBEsol, corrected for its size, and set against HSE06's band edges", "program": "VASP 6.6.1, with our DFT code for the band edges and the permittivity, and pydefect 0.10.1 for the correction", "known_error": "Levels of a 4f shell weren't checked against measurement, but in r²SCAN Eu's lay 1.1 and 2.9 eV nearer the valence band, in two crystals, than an empirical model of spectra puts them; formation energies were 0.5 eV off for Schottky and Frenkel pairs, nearly all in halides, and a like calculation of neutral oxygen vacancies was 0.8 eV off; those tests had no host whose gap r²SCAN closes."}, "notes": ["Charges from +3 to −3 were calculated, in a supercell of 48 atoms whose images lie 9.8 Å apart. There, at one mean-value k-point, away from Γ, VASP relaxed 23 defect structures with PBEsol, and then, with r²SCAN, the best at each charge that the defect held. A relaxation stops, often at its first step in the second functional, once it is predicted to gain under 4 meV more in the first or 8 meV in the second, and that gain is counted. One that runs out of steps may have up to 50 meV left. The size correction (after Kumagai and Oba) uses a static permittivity of 15.9 to 16.4 by axis, from our DFT code's perturbation theory with r²SCAN. That functional gives this crystal next to no gap, so the permittivity is a rough one, from a coarse k-mesh that avoids the points of high symmetry. Of two sites it is on the one that is lowest at a charge of +3, by 0.26 eV in PBEsol. Its other charges were started only there, and on another site its levels may differ.", "The remaining notes are on the crystal's structure and ground state.", "r²SCAN puts Cu's and Ag's filled d levels too high, so such a compound's gap is typically 0.6 to 1.1 eV too narrow, and can close."], "caution": "Some of these results are doubtful; see the notes after them.", "structure": {"cell": {"a": 5.259, "c": 10.481}, "sites": [["Cu", "2a", 0, 0, 0], ["Cu", "4d", 0, 0.5, 0.25], ["As", "2b", 0, 0, 0.5], ["S", "8i", 0.2531, 0.2531, 0.1258]], "relaxed_in": "r²SCAN", "starting_structure": "a calculated one from the Materials Cloud three-dimensional crystals database, as copied in the data set Massive Atomic Diversity"}, "values": {"stable_charges": null, "transition_levels": null, "formation_energy_with_fermi_level_at_valence_band_top_eV": null, "formation_energy_with_fermi_level_in_mid_gap_eV": null}, "ground_state": {"method": "r²SCAN", "program": "our DFT code", "energy_above_hull_meV_per_atom": 22, "magnetic_order": "none"}, "notes_on_the_results": {"notes": ["The band edges are HSE06's, by our DFT code, 0.7 eV apart. Aligned by the mean electrostatic potential, HSE06's valence-band top lies 0.61 eV below r²SCAN's, and its conduction-band bottom 0.10 eV above r²SCAN's, whose gap is 0.01 eV with the supercell's settings. Since its bands meet or nearly do, r²SCAN's edges needn't be the same states as HSE06's, so whatever rests on them is rough. Unless it is said below, a deep level stays put while those edges move, so its depth changes by that edge's shift.", "The defect's levels aren't settled, since at a charge of +2 and 0 a run didn't finish or didn't settle.", "The study goes on without counting those runs of the defect, so none of the numbers below is settled. That leaves no calculated state at a charge of +2 and 0, though one there may be stable. It may lie far lower, so any formation energy below may be far too high, and any charge beyond those that were calculated is a guess. As the Fermi level rises through the gap, the defect's charge goes from +3 to +1, then 0. (+3/+1) isn't settled: at a charge of +2, a state that holds its electron may be missing. Whatever that state's energy, the charges +3 and +1 cross 0.14 eV above the valence-band top and 0.59 eV below the conduction-band bottom. The charge of +1 may not be stable at all, since the state at a charge of +2 may lie lower. (+1/0) isn't settled: at a charge of 0, a state that holds its electron may be missing. It isn't known whether the defect can turn negative.", "At a charge of +3, it has 4 S at 2.68 to 2.71 Å, where Cu had 4 S at 2.30 Å. At a charge of +1, it has 4 S at 2.45 to 2.94 Å and 1 As at 2.97 Å, where Cu had 4 S at 2.30 Å, and lies 0.8 Å off the site, and one S atom has moved 0.8 Å off its site.", "Formation energy, not settled: 3.06 eV with the Fermi level in mid-gap (2.42 eV at the valence-band top and 3.41 eV or less at the conduction-band bottom), under the conditions of growth that favour the defect most, with chemical potentials, counted from the elements at 0 K, of −6.27 eV for Ce and −0.59 eV for Cu, in equilibrium with solid Cu₉As₄S₁₂ (structure by analogy), solid CuS from our own calculations and solid CeS₃ (structure by analogy). These energies put the crystal 22 meV per atom above its competing phases of other formulas, which is within the functional's error, so it is taken as level with them, which narrows the chemical potentials' range or fixes them.", "At a charge of +2 and −3 at least one starting structure didn't settle, or rearranged the whole cell, and is left out. Where Ce has a partly filled d or f shell, its levels are less sure, since r²SCAN misplaces such a shell. Spin–orbit coupling is left out, though it is strong in the f shell of Ce. Not every starting structure settled in the search for a distortion that traps an electron at a charge of +3, so a lower state at a charge of +2 may have been missed.", "These further numbers aren't settled. With a calculated band mass of 0.42 free-electron masses, a hydrogen-like model would bind the electron at a charge of +2 by roughly 0.19 eV. With a calculated band mass of 0.42 free-electron masses, a hydrogen-like model would bind the electron at a charge of 0 by roughly 0.022 eV.", "With so narrow a gap in r²SCAN the bands are far from parabolic, so the band mass is rough, and so is a shallow level's depth. Only the nearest neighbours are listed, so longer bonds may be left out."]}, "run_times": {"this_property": ["Our DFT code, r²SCAN single point, 2 runs (8 atoms): 7 s (75 k-points) and 11 s (245 k-points) on 4 vCPUs (AMD EPYC).", "Our DFT code, r²SCAN single point with band energies, 3 runs (8 atoms, 147 k-points): from 12 s (bands at 4 k-points) to 22 s (bands at 90 k-points) on 4 vCPUs (AMD EPYC), summing to 47 s.", "Our DFT code, r²SCAN single point with band energies (8 atoms, 147 k-points, bands at 463 k-points): 17 s on 16 vCPUs (AMD EPYC).", "Our DFT code, HSE06 single point with band energies, 2 runs (8 atoms, 5×5×5 k-mesh): 54 s (bands at 3 k-points) and 58 s (bands at 4 k-points) on 16 vCPUs (AMD EPYC).", "Our DFT code, HSE06 single point (8 atoms, 5×5×5 k-mesh): 28 s on 16 vCPUs (AMD EPYC).", "Our DFT code, r²SCAN DFPT permittivity and Born charges with their ground state (8 atoms, 75 k-points): 3.4 min on 4 vCPUs (AMD EPYC).", "Our DFT code, r²SCAN DFPT Γ-point phonons with their ground state (8 atoms, 75 k-points): 24 min on 4 vCPUs (AMD EPYC).", "pydefect, finite-size charge corrections, 22 runs: 1 to 4 s each on 4 vCPUs, summing to 59 s.", "Its runs, timed or not, include those on the perfect crystal, and any on an element, but not those behind its hull of competing phases."]}}